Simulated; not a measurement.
{"formula": "CeNiSnH", "space_group": "Pnma", "property": "barrier to an atom's migration", "of": {"atom": "H", "mechanism": "interstitial", "path": "the easiest"}, "method": {"name": "r²SCAN in a supercell, on paths from nudged elastic bands in the learned potential PET-OMat", "program": "The DFT code, with UPET 0.3.1 and ASE 3.30 for the paths", "known_error": ""}, "notes": ["The barrier is the least energy, above the lowest form of one isolated interstitial, at which the hops that were found join into an endless path. The energy to make the interstitial, its binding to other defects, and zero-point motion are left out.", "The supercell has 64 atoms and repeats every 11.1 Å, with the crystal's lattice held. The interstitial is neutral, since the crystal is a metal.", "The potential's own figures, the hops' lengths and the size corrections come from structures that the learned potential PET-OMat relaxed and DFT didn't. The potential was trained on PBE.", "Each energy has its own size correction, for the strain between the defect and its periodic copies, which the potential finds in a cell of 320 atoms.", "The search follows a limited number of forms and hops, and can miss a lower path.", "Fixed settings of the search for hops, unless a run says otherwise: BFGS relaxes the defect's forms to 0.015 eV/Å or for 150 steps, whichever comes first. Each hop is first relaxed halfway along, in up to 5 of the roomiest ways past the atoms in between. Only hops that may bear on a barrier, and a few more, get a band, by one of those ways. Another way gets one only if its middle lies below that band's top, so a lower way can be missed. A band starts with 5 to 9 images between its ends, and has springs of 1 eV/Å² and the improved tangent. FIRE moves it to 0.3 eV/Å or for 25 steps, and then, with its top image climbing and looser limits for the others, to 0.04 eV/Å or for 80 steps. A band that passes a resting place is split there. A top image that hasn't settled is then moved on its own, by BFGS. A hop is given up if its ends relax to other places, if over 0.12 eV/Å is left on its top image, or if an atom jumps over 2.2 Å between images. In a larger cell BFGS relaxes each form and saddle to 0.01 eV/Å or for 110 steps, with a saddle kept from moving along its unstable mode, or along its band if none is found. It counts as lost there if its fastest atom's distance to one of its 4 nearest neighbours changes by over 0.3 Å. Any band still running 120 minutes into the search is stopped, and so is any relaxation at 180 minutes.", "Fixed settings of the denser bands in PET-OMat: up to 12 hops that still have no saddle, and may decide the easiest path or the barrier that was asked for, get such bands from two starts, and keep the lower. Those have 7 to 35 images between their ends, whatever number the run has set, and springs of 5 eV/Å². FIRE moves them whole for up to 250 steps, and only then do their top images climb, by BFGS. They are given up 220 minutes into the search, and in this potential the search's other two limits on time are 180 minutes longer than usual.", "Fixed settings of DFT's correction of a hop: it takes up to 10 quasi-Newton steps, which start from the potential's force constants and move no atom over 0.2 Å. They end once the next is predicted to change the energy by under 0.02 eV, or 0.06 after the last that is allowed, and that change is added. A saddle whose first forces reach 0.15 eV/Å (rms) is also tested by a step off it, if any step is left.", "The values leave out spin–orbit coupling.", "The remaining notes are on the crystal's structure and ground state.", "A measured crystal that otherwise matches it is reported with a distortion to a lower symmetry, which the calculated one lacks.", "r²SCAN leaves the 4f electron of trivalent Ce at the Fermi level, which can make an insulator a metal. A partly filled 4f shell has several states in r²SCAN, and a calculation can end in one that is up to 0.1 eV per atom above the lowest.", "r²SCAN can give a metal moments that are too large, or that the real one lacks, and can choose the wrong order."], "caution": "Some of these results are doubtful; see the notes after them.", "structure": {"cell": {"a": 7.226, "b": 4.414, "c": 8.444}, "sites": [["Ce", "4c", 0.0111, 0.25, 0.192], ["Ni", "4c", 0.281, 0.25, 0.9013], ["Sn", "4c", 0.16, 0.25, 0.5687], ["H", "4c", 0.0639, 0.25, 0.9207]], "relaxed_in": "r²SCAN", "starting_structure": "a measured one, of the deuterated compound, from the Crystallography Open Database"}, "values": {"barrier_eV": 0.38, "path_crosses_the_crystal": "along b", "hops_calculated_in_DFT": [{"between": "form B and form C", "length_Å": 1.99, "saddle_above_the_lowest_form_eV": 0.38}, {"between": "form B and form B", "length_Å": 2.19, "direction": "along b", "saddle_above_the_lowest_form_eV": 0.51}], "energy_above_the_lowest_form_eV": {"form B": 0.0, "form A": 0.06, "form C": 0.2}, "neighbours_of_the_moving_atom": {"at_the_limiting_saddle": "1 Sn at 2.07 Å and 2 Ce at 2.08 Å", "nearest_other_atom_there": "Ni at 2.46 Å", "nearest_Sn_there_had_they_not_moved": "1.99 Å"}, "size_correction_in_the_barrier_eV": 0.0, "by_the_learned_potential_alone": {"barrier_eV": 0.38, "energies_along_the_limiting_hop_without_size_correction_eV": [0.02, 0.07, 0.28, 0.37, 0.34, 0.29, 0.18], "limiting_hop_bows_by_Å": 0.1}}, "ground_state": {"method": "r²SCAN", "program": "dft", "energy_above_hull_meV_per_atom": 2, "magnetic_order": "antiferromagnetic"}, "notes_on_the_results": {"notes": ["Those differ slightly, which adds to the error of any difference between the runs, and can by itself fail a check.", "As the potential relaxes it, without DFT, the interstitial can rest in several forms. Form A is at (0.06, 0.75, 0.30), with 1 Ni at 1.56 Å, 1 Sn at 2.16 Å and 1 H at 2.03 Å. Form B, which is 0.03 eV higher, is at (0.24, 0.00, 0.29), with 1 Ni at 1.58 Å, 2 Ce at 2.19 to 2.24 Å and 1 H at 2.14 Å. Form C, which is 0.19 eV higher, is at (0.30, 0.25, 0.10), with 1 Ni at 1.63 Å, 2 Ce at 2.21 to 2.32 Å, 2 Sn at 2.33 Å and 1 H at 2.27 Å. Form D, which is 0.55 eV higher, is at (0.07, 0.75, 0.08), with 1 Sn at 2.05 Å and 1 H at 1.23 Å.", "The potential's figures are counted from its own lowest form, which it puts 0.03 eV below the one that is lowest in r²SCAN.", "The path also needs 1 other kind of hop, with a lower saddle, which this calculation left to the potential.", "The supercell's net moment is 0.1 μB with the interstitial at rest, and 0.6 at the saddle. Each was started from one pattern of spins, and other states of the spins or orbitals, which weren't searched, could shift the barrier.", "On the potential's interstitial and saddle, r²SCAN found forces of 0.08 eV/Å (rms). Relaxing them in r²SCAN moved atoms by up to 0.18 Å. That took 1 step for the interstitial and 1 step for the saddle.", "Of 29 candidate hops, the potential has a finished band for 17. The search dropped 6 of the 29 beforehand, for lying over about 5 eV halfway or for sliding to another resting place. With no correction for the cell's size, it has the limiting hop's top at 0.37 eV. The lowest hops that this calculation left to the potential are one from form B to form A, of 1.71 Å, with its top at 0.13 eV; one from form C to form D, in which 2 atoms move, but not in step, by 2.27 and 0.94 Å, at 0.64 eV; one from form B to form C, of 2.86 Å, at 0.68 eV. Those with no finished band include one from form B to form B, in which 2 atoms move, by 3.03 and 2.12 Å, whose roughly relaxed middle lies at 0.63 eV.", "No barrier is given for all three directions, since a calculation of the supercell couldn't be completed.", "To the potential this lattice is stretched, with a mean tension of 2.7 GPa, which can shift its own values. The cells of the interstitial and the saddle may have ended in different states of their partly filled f shells, which would shift the barrier. PET-OMat takes no spins as input, and learned mostly from parallel ones.", "In the supercell the potential has 0.37 eV for the saddle that limits its own easiest path, and on the same structures, with no atom moved, a second potential, MACE-MPA-0, has 0.36 eV.", "The remaining notes are on the crystal's structure and ground state.", "The crystal's relaxation began in space group Pna2_1 with 16 atoms in the primitive cell, and ended within 0.03 Å of the higher symmetry of space group Pnma."]}, "run_times": {"this_property": ["The learned potential PET-OMat, relaxations and nudged elastic bands for an interstitial's hops, then single points of the smaller cell in MACE-MPA-0 (65 atoms, at least 17 paths, minima and saddles relaxed again with 321 atoms): 79 min on 16 vCPUs (AMD EPYC).", "The learned potential PET-OMat, finite-difference Hessian to precondition DFT's steps, 5 runs (65 atoms): 29 to 31 s each on 4 vCPUs (Intel Xeon), summing to 2.5 min.", "r²SCAN single point, 9 runs (65 atoms, 4×4×4 k-mesh, spin-polarised): 4.3 to 12 min each on 16 vCPUs (AMD EPYC), summing to 68 min.", "r²SCAN single point, with its SCF unconverged, 2 runs (65 atoms, 4×4×4 k-mesh, spin-polarised): 77 to 85 min each on 16 vCPUs (AMD EPYC).", "r²SCAN single point, 2 runs (65 atoms, 4×4×4 k-mesh, spin-polarised): 2.4 to 4.4 h each on 32 vCPUs.", "Together these used 300 vCPU-hours."]}}